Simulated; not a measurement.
{"formula": "Rb2AgLuCl6", "space_group": "Fm-3m", "property": "Bader charges", "method": {"name": "r²SCAN+rVV10, with Bader's analysis of the density", "program": "our DFT code", "known_error": "In our tests on over 100 crystals, our DFT code's and VASP's mean charges of an element differed by 0.01 e in the median, and by about 0.3 e at most, in perchlorates, where our DFT code's match a calculation with all the electrons."}, "notes": ["A Bader charge is not an oxidation state: in a salt it's usually smaller, and in an alloy it also counts how the atoms share the space.", "Our own script averages the atoms' charges, and gives any maximum of the density on a bond between two like atoms of a non-metal or metalloid to those atoms.", "The remaining notes are on the crystal's structure and ground state.", "r²SCAN+rVV10 puts Cu's and Ag's filled d levels too high, so such a compound's gap is typically 1 to 2 eV too narrow, and can close."], "values": {"mean_charges_e": {"Rb": 0.9, "Ag": 0.65, "Lu": 2.11, "Cl": -0.76}, "mean_basin_volumes_Å3": {"Rb": 30.3, "Ag": 18.1, "Lu": 12.9, "Cl": 32.3}}, "structure": {"cell": {"a": 10.451}, "sites": [["Rb", "8c", 0.25, 0.25, 0.25], ["Ag", "4a", 0, 0, 0], ["Lu", "4b", 0.5, 0.5, 0.5], ["Cl", "24e", 0.2554, 0, 0]], "relaxed_in": "r²SCAN+rVV10", "starting_structure": "a calculated one from the Materials Project"}, "ground_state": {"method": "r²SCAN+rVV10", "program": "our DFT code", "energy_above_hull_meV_per_atom": 6, "magnetic_order": "none"}, "run_times": {"this_property": ["Our DFT code, r²SCAN+rVV10 single point with Bader charges (10 atoms, 5×5×5 k-mesh): 17 s on 4 vCPUs (Intel Xeon)."]}}